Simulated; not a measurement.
{"formula": "KNaTe", "space_group": "Pnma", "property": "point defect", "of": {"defect": "Mg on Na's site"}, "method": {"name": "HSE06 supercell at one k-point, with the atoms held where r²SCAN+rVV10 left them after a search in PBEsol, and corrected for its size", "program": "VASP 6.6.1, with our DFT code for the band gap and the permittivities, and pydefect 0.10.1 for the correction", "known_error": "Twenty donors' levels were 0.13 eV from measured ones on average, but the eight deeper than 0.1 eV were 0.3 off and the worst 1.2."}, "notes": ["A DX centre isn't ruled out, since the search has missed that deep state of charge −1 in other such donors. Places off the site weren't searched at a charge of +1, and so small an ion may lie lower at one. Only the nearest neighbours are listed, so longer bonds may be left out.", "The remaining notes are on the crystal's structure and ground state.", "The gap in r²SCAN+rVV10 is typically 20 to 30% too narrow, by our tests.", "With spin–orbit coupling a gap in r²SCAN+rVV10 is usually too narrow, so it needn't be nearer the real one than the gap without."], "caution": "Some of these results are doubtful; see the notes after them.", "values": {"host_band_gap_eV": 2.89, "stable_charges": [1, 0], "further_charges_may_be_stable": true, "transition_levels": [{"charges": "+1/0", "above_valence_band_eV": 2.84, "below_conduction_band_eV": 0.06, "kind": "shallow donor"}]}, "structure": {"cell": {"a": 8.491, "b": 5.106, "c": 9.186}, "sites": [["K", "4c", 0.0113, 0.25, 0.1892], ["Na", "4c", 0.1473, 0.25, 0.5747], ["Te", "4c", 0.2767, 0.25, 0.8952]], "relaxed_in": "r²SCAN+rVV10", "starting_structure": "a measured one from the Crystallography Open Database"}, "ground_state": {"method": "r²SCAN+rVV10", "program": "our DFT code", "energy_above_hull_meV_per_atom": 0, "magnetic_order": "none"}, "notes_on_the_results": {"notes": ["Charges from +1 to −1 were calculated, in a supercell of 48 atoms whose images lie 12.5 Å apart. There, at one k-point, VASP relaxed nine defect structures with PBEsol, and then, with r²SCAN+rVV10, the best at each charge that the defect held. A relaxation stops, often at its first step in the second functional, once it is predicted to gain under 4 meV more in the first or 8 meV in the second, and that gain is counted. One that runs out of steps may have up to 50 meV left. The size correction (after Kumagai and Oba) uses a static permittivity of 7.4 to 8.1 by axis.", "VASP then ran HSE06 on two of the defect's structures and on the perfect cell, with the atoms held. Those are the states that were stable in r²SCAN or might become so, and the hybrid hasn't tested any other charge. The valence-band top is the perfect cell's highest level, moved by r²SCAN's step from its k-point to the true top, and the gap of 2.9 eV is HSE06's by our DFT code. These values leave out spin–orbit coupling, which narrows the ground state's gap by 0.20 eV.", "As the Fermi level rises through the gap, the defect's charge goes from +1 to 0. (+1/0) is shallow: no deeper state of its electron was found, and a hydrogen-like model with a calculated band mass of 0.24 free-electron masses binds it by roughly 0.055 eV. No negative state was found to be stable in the gap (but no starting structure put a second electron into the first one's distortion).", "Counting from the valence-band top, the study from r²SCAN+rVV10's energies, in the same gap, has (+1/0) at 2.61 eV. Not all of that study's levels are settled.", "At a charge of +1, it has 4 Te at 2.87 to 2.90 Å and 3 K at 3.67 to 3.80 Å, where Na had 4 Te at 3.11 to 3.16 Å and 3 K at 3.61 to 3.72 Å.", "A shallow level's depth isn't the hybrid's own, since the model takes its mass and permittivity from the study in r²SCAN. HSE06 often makes so wide a gap too narrow, by a few tenths of an eV or, in the widest, by over 2 eV, so levels may lie further from one edge or both than is given, and one just inside the true gap may be missed.", "The remaining notes are on the crystal's structure and ground state.", "An estimate puts this formula's other structure higher. It rests on a stored DFT result in our DFT code's r²SCAN, shifted by a fit to the scale of our DFT code's r²SCAN+rVV10. Only the shift depends on a structure that a learned potential relaxed."]}, "run_times": {"this_property": ["Our DFT code, r²SCAN single point, 2 runs (12 atoms): 6 s (24 k-points) and 15 s (90 k-points) on 4 vCPUs (Intel Xeon).", "Our DFT code, r²SCAN single point with band energies (12 atoms, 24 k-points, bands at 54 k-points): 7 s on 16 vCPUs (Intel Xeon).", "Our DFT code, r²SCAN single point with band energies, 2 runs (12 atoms, bands at 4 k-points): 9 s (24 k-points) and 12 s (54 k-points) on 4 vCPUs (Intel Xeon).", "Our DFT code, HSE06 single point (12 atoms, 45 k-points): 58 s on 16 vCPUs (Intel Xeon).", "Our DFT code, r²SCAN DFPT Γ-point phonons, permittivity and Born charges with their ground state (12 atoms, 54 k-points, 360-point k-mesh for the field's response in a reduced basis): 7.0 min on 16 vCPUs (Intel Xeon).", "pydefect, finite-size charge corrections, 13 runs: 2 to 3 s each on 4 vCPUs (AMD EPYC), summing to 30 s.", "Its runs, timed or not, include those on the perfect crystal, and the semilocal search for the defect's structures."]}}